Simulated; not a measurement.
{"material": "AlN with Ca on 25% of the cation sites and Zr on 25% of the cation sites, stress-free", "series": ["AlN with 12 X on cation sites and 12 Zr on cation sites, in a cell of 48 formula units, stress-free: the element X changes", "AlN with 12 Ca on cation sites and 12 X on cation sites, in a cell of 48 formula units, stress-free: the element X changes", "AlN with n Ca on cation sites and n Zr on cation sites, in a cell of 48 formula units, stress-free: the number n changes"], "method": "Plane-wave PAW DFT in our DFT code, with static nuclei, in a neutral periodic cell of 48 formula units, Al24Ca12Zr12N48. Structures were searched with the learned potential PET-MAD, which also proposed the steps, and relaxed on r²SCAN+rVV10's forces at the k-point (¼, ¼, ¼). Values in r²SCAN, PBEsol and LDA are each relaxed again in that functional, on its own lattice, and HSE06's are single points on the r²SCAN+rVV10 structures. Energies, gaps and charges are taken on four k-points that include Γ, after a search for lower electronic states, which also tries spin in the main method, and in the others if the gap is narrow. A gap is between the last filled and the first empty level there, a defect's included. The smooth cutoff is centred at 570 eV, or 510 eV in HSE06. The cell's size and c/a are free, and it keeps its hexagonal or cubic shape. The cations are in one fixed quasi-random arrangement. Coordinations are Hoppe's effective ones, with their weighted bond lengths. The layered structure is the wurtzite's own cell, relaxed with each column's mean buckling held at zero, so it needn't be a minimum. Rock salt and zinc blende have a quasi-random arrangement of their own. Two cells' levels are lined up by the mean electrostatic potential at their N atoms. There is no vibrational, surface or interface energy.", "known_errors": ["The checks against measurements give mean differences, for r²SCAN+rVV10 unless another method is named. Our marks were set beforehand. A value's is in brackets, and changes between compositions or stresses have to be within 50% of their size, with 80% going the right way.", "The lattice constant a, against AlScN and GaScN films: 0.8% off on 13 values (mark 1%); the changes are 31% off; 9 of 9 go the right way. This met our marks.", "The ratio c/a, against AlScN, AlBN, GaScN and ZnMgO films: 0.9% off on 20 values (mark 1.5%); the changes are 33% off; 12 of 12 go the right way. This met our marks.", "The HSE06 gap, against AlScN, AlBN, AlYN and ZnMgO films: 12% off on 13 values (mark 10%); the changes are 39% off; 7 of 8 go the right way. This missed our marks.", "The dopant's share past which rock salt is lower than wurtzite, against where it first appears in films: 33% off on 4 values (mark 25%). This missed our marks. It's 49% against 35 to 40% in AlScN, 37% against 58% in ZnMgO, and 19% against 30% in AlCrN.", "Other dopants weren't checked, nor the effects of vacancies or strain.", "VASP's r²SCAN+rVV10 differs by 1% on 7 energies (of 339 meV per formula unit on average).", "In undoped crystals, on 33 energies (of 350 meV per formula unit on average), the differences from the RPA are 3% for r²SCAN+rVV10, 5% for r²SCAN, 9% for PBEsol, 6% for LDA and 4% for HSE06.", "A doped cell's stress-free phases are searched twice, the second time harder. So a lower form may remain.", "Another quasi-random arrangement of the dopants changed 36 energies between phases by 5% on average, and 27 meV per formula unit at most."], "energy_over_the_wurtzite_phase_meV_per_formula_unit": {"layered hexagonal (held flat)": {"r²SCAN+rVV10": 107.2, "r²SCAN": 117.2, "PBEsol": 72.2, "LDA": 63.9, "HSE06": 107.4, "methods_agree_on_the_sign": "yes"}, "rock salt": {"r²SCAN+rVV10": 87.3, "r²SCAN": 125.8, "PBEsol": 36.5, "LDA": 13.3, "HSE06": 107.7, "methods_agree_on_the_sign": "yes"}, "zinc blende": {"r²SCAN+rVV10": 147.1, "r²SCAN": 145.1, "PBEsol": 138.5, "LDA": 144.1, "HSE06": 149.4, "methods_agree_on_the_sign": "yes"}}, "lowest_of_these": {"r²SCAN+rVV10": "wurtzite", "r²SCAN": "wurtzite", "PBEsol": "wurtzite", "LDA": "wurtzite", "HSE06": "wurtzite"}, "changes": {"from": "AlN, stress-free", "the layered hexagonal (held flat) phase's energy over the wurtzite phase's, in meV per formula unit": {"r²SCAN+rVV10": -110.2, "r²SCAN": -110.2, "PBEsol": -112.5, "LDA": -117.3, "HSE06": -108.5, "methods_agree_on_the_sign": "yes"}, "the rock salt phase's energy over the wurtzite phase's, in meV per formula unit": {"r²SCAN+rVV10": -213.6, "r²SCAN": -216.4, "PBEsol": -172.2, "LDA": -180.7, "HSE06": -182.7, "methods_agree_on_the_sign": "yes"}, "the zinc blende phase's energy over the wurtzite phase's, in meV per formula unit": {"r²SCAN+rVV10": 99.2, "r²SCAN": 96.8, "PBEsol": 94.0, "LDA": 99.0, "HSE06": 97.1, "methods_agree_on_the_sign": "yes"}, "the wurtzite phase's gap, in eV": {"r²SCAN+rVV10": -3.12, "r²SCAN": -3.08, "PBEsol": -2.67, "LDA": -3.07, "HSE06": -3.14, "methods_agree_on_the_sign": "yes"}, "the wurtzite phase's last filled and first empty levels, in eV": {"HSE06": [1.15, -2.0]}}, "phases": {"wurtzite": {"search": "PET-MAD relaxed 51 starts, of which 51 kept this phase, and r²SCAN+rVV10 refined 2.", "r²SCAN+rVV10": {"a_A": 3.43, "c_A": 5.135, "c_over_a": 1.497, "mean_u": 0.4026, "least_and_most_buckling_of_a_column_A": [0.12, 0.76], "volume_per_cation_site_A3": 26.16, "by_element": {"Al": {"coordination": 3.9, "bond_A": 1.916, "bader_charge_e": 2.48}, "Ca": {"coordination": 4.1, "bond_A": 2.321, "bader_charge_e": 1.44}, "Zr": {"coordination": 3.8, "bond_A": 2.074, "bader_charge_e": 2.25}, "N": {"coordination": 3.2, "bond_A": 1.981, "bader_charge_e": -2.16}}}, "r²SCAN": {"a_A": 3.432, "c_A": 5.165}, "PBEsol": {"a_A": 3.434, "c_A": 5.109}, "LDA": {"a_A": 3.413, "c_A": 5.028}, "gap_eV": {"r²SCAN+rVV10": 1.77, "r²SCAN": 1.82, "PBEsol": 1.44, "LDA": 1.35, "HSE06": 2.49}}, "layered hexagonal (held flat)": {"r²SCAN+rVV10": {"a_A": 3.582, "c_A": 4.521, "c_over_a": 1.262, "mean_u": 0.5, "least_and_most_buckling_of_a_column_A": [0.0, 0.0], "volume_per_cation_site_A3": 25.12, "by_element": {"Al": {"coordination": 4.1, "bond_A": 1.977, "bader_charge_e": 2.49}, "Ca": {"coordination": 4.7, "bond_A": 2.31, "bader_charge_e": 1.41}, "Zr": {"coordination": 4.5, "bond_A": 2.121, "bader_charge_e": 2.29}, "N": {"coordination": 3.9, "bond_A": 2.055, "bader_charge_e": -2.17}}}, "r²SCAN": {"a_A": 3.589, "c_A": 4.532}, "PBEsol": {"a_A": 3.587, "c_A": 4.492}, "LDA": {"a_A": 3.559, "c_A": 4.449}, "gap_eV": {"r²SCAN+rVV10": 1.13, "r²SCAN": 1.15, "PBEsol": 0.82, "LDA": 0.78, "HSE06": 1.79}, "last_filled_and_first_empty_levels'_shifts_from_the_wurtzite_phase_eV": {"HSE06": [0.31, -0.38]}}, "rock salt": {"search": "PET-MAD relaxed 59 starts, of which 59 kept this phase, and r²SCAN+rVV10 refined 4.", "r²SCAN+rVV10": {"a_A": 4.475, "volume_per_cation_site_A3": 22.4, "by_element": {"Al": {"coordination": 4.6, "bond_A": 2.016, "bader_charge_e": 2.49}, "Zr": {"coordination": 5.7, "bond_A": 2.206, "bader_charge_e": 2.34}, "Ca": {"coordination": 5.6, "bond_A": 2.388, "bader_charge_e": 1.42}, "N": {"coordination": 4.4, "bond_A": 2.108, "bader_charge_e": -2.18}}}, "r²SCAN": {"a_A": 4.49}, "PBEsol": {"a_A": 4.454}, "LDA": {"a_A": 4.416}, "gap_eV": {"r²SCAN+rVV10": 1.76, "r²SCAN": 1.83, "PBEsol": 1.28, "LDA": 1.22, "HSE06": 2.44}, "last_filled_and_first_empty_levels'_shifts_from_the_wurtzite_phase_eV": {"HSE06": [-0.22, -0.27]}}, "zinc blende": {"search": "PET-MAD relaxed 51 starts, of which 51 kept this phase, and r²SCAN+rVV10 refined 2.", "r²SCAN+rVV10": {"a_A": 4.729, "volume_per_cation_site_A3": 26.43, "by_element": {"Al": {"coordination": 3.9, "bond_A": 1.922, "bader_charge_e": 2.47}, "Zr": {"coordination": 3.9, "bond_A": 2.072, "bader_charge_e": 2.23}, "Ca": {"coordination": 3.9, "bond_A": 2.3, "bader_charge_e": 1.43}, "N": {"coordination": 3.3, "bond_A": 1.987, "bader_charge_e": -2.15}}}, "r²SCAN": {"a_A": 4.739}, "PBEsol": {"a_A": 4.726}, "LDA": {"a_A": 4.684}, "gap_eV": {"r²SCAN+rVV10": 1.71, "r²SCAN": 1.72, "PBEsol": 1.41, "LDA": 1.42, "HSE06": 2.36}, "last_filled_and_first_empty_levels'_shifts_from_the_wurtzite_phase_eV": {"HSE06": [-0.06, -0.19]}}}, "r²SCAN+rVV10_structure_of_the_wurtzite_phase": {"cell_A": [[10.29, 0.0, 0.0], [0.0, 11.882, 0.0], [0.0, 0.0, 10.27]], "fractional_positions": {"Al": "0.9998 0.0035 0.0024; 0.1636 0.2390 0.9980; 0.9977 0.0177 0.5022; 0.1418 0.2586 0.5079; 0.9880 0.1772 0.7527; 0.1421 0.4055 0.7495; 0.9844 0.6574 0.2659; 0.9845 0.4931 0.5178; 0.9908 0.6567 0.7407; 0.3394 0.1823 0.2652; 0.5055 0.4158 0.2679; 0.5077 0.2580 0.5076; 0.5206 0.9234 0.2700; 0.5210 0.9212 0.7545; 0.8279 0.2483 0.9855; 0.6783 0.0003 0.5041; 0.8366 0.2463 0.5153; 0.6709 0.1686 0.7449; 0.8253 0.4109 0.7477; 0.6668 0.4908 0.9990; 0.8382 0.9107 0.2746; 0.6785 0.4941 0.5133; 0.8335 0.7391 0.5068; 0.6875 0.6546 0.7570", "Ca": "0.9891 0.1619 0.2311; 0.1575 0.4038 0.2363; 0.1707 0.9457 0.2360; 0.1594 0.9249 0.7486; 0.3567 0.0118 0.9890; 0.3480 0.0115 0.4917; 0.3290 0.1732 0.7231; 0.5064 0.4190 0.7372; 0.3232 0.4854 0.9951; 0.3171 0.6688 0.7476; 0.7076 0.0025 0.0042; 0.8438 0.7609 0.9962", "Zr": "0.9827 0.4958 0.9790; 0.1524 0.7554 0.0180; 0.1449 0.7555 0.4875; 0.5046 0.2577 0.9974; 0.5146 0.7475 0.9861; 0.3378 0.6667 0.2486; 0.3166 0.4790 0.4955; 0.5148 0.7485 0.5195; 0.6536 0.1561 0.2571; 0.8216 0.4107 0.2528; 0.6735 0.6651 0.2513; 0.8439 0.9194 0.7202", "N": "0.9599 0.9823 0.1775; 0.1882 0.2228 0.1786; 0.9893 0.1742 0.4533; 0.1323 0.4168 0.4582; 0.9864 0.0331 0.6799; 0.1268 0.2610 0.6896; 0.9934 0.1668 0.9487; 0.1334 0.3939 0.9441; 0.9678 0.5139 0.1842; 0.1476 0.7270 0.2258; 0.9757 0.6476 0.4499; 0.1407 0.9243 0.4613; 0.9859 0.4943 0.7083; 0.1282 0.7407 0.6796; 0.0150 0.6596 0.9236; 0.1588 0.9225 0.9875; 0.3908 0.0282 0.2422; 0.4949 0.2648 0.2118; 0.3268 0.2206 0.4537; 0.5237 0.4167 0.4570; 0.3635 0.9782 0.7153; 0.5290 0.2408 0.6812; 0.3306 0.2014 0.9409; 0.5180 0.4206 0.9575; 0.3542 0.5004 0.2404; 0.5107 0.7641 0.2050; 0.3346 0.6681 0.4623; 0.5397 0.9051 0.4534; 0.2959 0.4812 0.6920; 0.5360 0.7468 0.7178; 0.3279 0.6814 0.9899; 0.5368 0.9034 0.9358; 0.6809 0.9850 0.2319; 0.8026 0.2543 0.1734; 0.6757 0.1651 0.4542; 0.8302 0.4092 0.4576; 0.6693 0.0085 0.6909; 0.8285 0.2542 0.6999; 0.6747 0.1787 0.9309; 0.8145 0.4056 0.9386; 0.6554 0.4943 0.1943; 0.8399 0.7510 0.2279; 0.6780 0.6536 0.4531; 0.8394 0.9108 0.4672; 0.6956 0.5091 0.6902; 0.8351 0.7329 0.6928; 0.6751 0.6419 0.9476; 0.8787 0.9259 0.9066"}}, "run_times": ["one phase's search with PET-MAD, and its r²SCAN+rVV10 relaxations in our DFT code, 6 runs (96 atoms): 138 to 560 s each on 8 vCPUs (AMD EPYC).", "one route's r²SCAN+rVV10 relaxations and elastic bands in our DFT code, with starts and steps from PET-MAD (96 atoms): 867 s on 8 vCPUs (AMD EPYC).", "r²SCAN+rVV10 single points in our DFT code, with a search for lower electronic states and Bader charges (96 atoms): 301 s on 16 vCPUs (AMD EPYC).", "the phases, bands and saddle relaxed again in r²SCAN, in our DFT code, with steps from PET-MAD (96 atoms): 480 s on 8 vCPUs (AMD EPYC).", "r²SCAN single points in our DFT code, with a search for lower electronic states (96 atoms): 358 s on 16 vCPUs (AMD EPYC).", "the phases, bands and saddle relaxed again in PBEsol, in our DFT code, with steps from PET-MAD (96 atoms): 540 s on 8 vCPUs (AMD EPYC).", "PBEsol single points in our DFT code, with a search for lower electronic states (96 atoms): 60 s on 16 vCPUs (AMD EPYC).", "the phases, bands and saddle relaxed again in LDA, in our DFT code, with steps from PET-MAD (96 atoms): 420 s on 8 vCPUs (AMD EPYC).", "LDA single points in our DFT code, with a search for lower electronic states (96 atoms): 102 s on 16 vCPUs (Intel Xeon).", "HSE06 single points in our DFT code, with a search for lower electronic states (96 atoms): 68 s on one H200."]}